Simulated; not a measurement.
{"formula": "Pd4AgAu3", "space_group": "P2/m", "property": "relaxed structure and formation energy", "method": {"name": "r²SCAN", "program": "dft", "known_error": "On alloys and other crystals with few anions or none in our tests, it missed measured formation enthalpies by 0.05 eV per atom and volumes by 1.5% on average. Its competing phases and elements may have used any of our builds. Put on one zero, their energies agreed within 0.13 meV per atom in nine of ten, but about one magnetic run in fifty ended in another state."}, "notes": ["A learned potential took the relaxation's first steps, and DFT finished it. No distortion of lower symmetry was looked for, except any that an order of spins or orbitals brings, so the crystal may be unstable against one.", "The values with spin–orbit coupling rest on a further run, with no atom moved. All the others leave it out.", "The hull is built from a list of measured and predicted phases of these elements, in the same method. Most of those were relaxed by a learned potential and then loosely by DFT, which in a few left the potential's cell as it was.", "In our tests the cohesive energies of 22 transition metals missed by 0.4 eV per atom on average, and a compound carries its elements' errors in proportion.", "The states at the Fermi level are averaged over about 0.1 eV.", "A label such as Pd1 counts that element's sites, in the structure's order.", "The formation energy is relative to fcc Pd (ferromagnetic in r²SCAN, unlike the real metal; the moments lower that metal by about 10 meV per Pd atom), fcc Ag and fcc Au.", "Our list of phases has no other structure of this formula, so none was compared."], "structure": {"cell": {"a": 5.671, "b": 2.838, "c": 8.499, "beta": 109.24}, "sites": [["Pd", "2m", 0.2567, 0, 0.498], ["Pd", "2n", 0.3789, 0.5, 0.253], ["Ag", "1a", 0, 0, 0], ["Au", "1d", 0.5, 0, 0], ["Au", "2n", 0.1188, 0.5, 0.7408]], "relaxed_in": "r²SCAN", "before_relaxation": {"source": "a calculated one from the Alexandria database", "space_group": "P2/m", "cell": {"a": 5.712, "b": 2.866, "c": 8.593, "beta": 108.91}, "sites": [["Pd", "2m", 0.2565, 0, 0.4979], ["Pd", "2n", 0.3792, 0.5, 0.2532], ["Ag", "1a", 0, 0, 0], ["Au", "1d", 0.5, 0, 0], ["Au", "2n", 0.1187, 0.5, 0.7408]]}}, "values": {"formation_energy_eV_per_atom": -0.079, "energy_above_hull_meV_per_atom": 28, "cohesive_energy_eV_per_atom": 3.77, "band_gap_eV": 0.0, "states_at_fermi_level_per_eV_per_atom": 0.53, "unenhanced_sommerfeld_coefficient_mJ_per_K2_per_mol_of_atoms": 1.24, "density_g_per_cm3": 14.46, "volume_Å3_per_atom": 16.14, "magnetic_order": "none", "formation_energy_with_spin_orbit_eV_per_atom": -0.085, "band_gap_with_spin_orbit_eV": 0.0, "states_at_fermi_level_with_spin_orbit_per_eV_per_atom": 0.55, "dimensions_of_bonding": 3, "is_polar": false, "nearest_neighbours_Å": {"Pd–Pd": 2.75, "Pd–Au": 2.8, "Ag–Au": 2.84}, "neighbours": {"Pd1": "8 Pd at 2.75 to 2.92 Å and 4 Au (2 at 2.80 and 2 at 2.82 Å) [cuboctahedron]", "Pd2": "6 Pd (2 at 2.79, 2 at 2.81 and 2 at 2.84 Å), 4 Au (1 at 2.83 and 3 at 2.84 Å) and 2 Ag at 2.86 Å [cuboctahedron]", "Ag": "6 Au (2 at 2.84 and 4 at 2.88 Å), 2 Ag at 2.84 Å and 4 Pd at 2.86 Å [cuboctahedron]", "Au1": "2 Ag at 2.84 Å, 6 Au (2 at 2.84 and 4 at 2.90 Å) and 4 Pd at 2.84 Å [cuboctahedron]", "Au2": "6 Pd at 2.80 to 2.84 Å, 4 Au (2 at 2.84 and 2 at 2.90 Å) and 2 Ag at 2.88 Å [cuboctahedron]"}, "lowest_mixture_of_other_formulas": [{"formula": "PdAu", "space_group": "I4_1/amd", "share_of_atoms": 0.5, "formation_energy_eV_per_atom": -0.111, "structure_is_from": "our own calculations"}, {"formula": "Pd2AgAu", "space_group": "Imma", "share_of_atoms": 0.5, "formation_energy_eV_per_atom": -0.104, "structure_is_by_analogy": true}], "energy_above_that_mixture_meV_per_atom": 28}, "notes_on_the_results": {"notes": ["No lower state came from starting with parallel or opposed spins."]}, "run_times": {"relaxation_and_ground_state": ["The learned potential PET-MAD, first guess at the structure, which DFT may not use (8 atoms): 10 s on 4 vCPUs (Intel Xeon).", "r²SCAN single point, 10 runs (8 atoms): from 13 s (264 k-points, light settings) to 39 s (264 k-points, spin-polarised, light settings) on 4 vCPUs (AMD EPYC), summing to 3.8 min.", "r²SCAN single point, 3 runs: from 11 s (8 atoms, 648 k-points) to 24 s (16 atoms, 120 k-points, spin-polarised, light settings) on 16 vCPUs (AMD EPYC), summing to 55 s.", "r²SCAN relaxation, 2 runs (8 atoms): 12 s (320 k-points, 6 steps) and 19 s (648 k-points, 5 steps) on 16 vCPUs (AMD EPYC).", "r²SCAN single point with band energies (8 atoms, 336 k-points, bands at 426 k-points): 14 s on 16 vCPUs (AMD EPYC).", "r²SCAN single point with density of states (8 atoms, 150 k-points, 1,200-point k-mesh for the density of states): 11 s on 16 vCPUs (AMD EPYC).", "r²SCAN+SOC single point with density of states (8 atoms, 150 k-points, 1,200-point k-mesh for the density of states): 43 s on 16 vCPUs (AMD EPYC).", "Together these used 57 vCPU-minutes."]}}